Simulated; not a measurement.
{"formula": "C7H18Br2N4OPdS", "space_group": "P-1", "property": "band gap", "method": {"name": "HSE06, without phonons or spin–orbit coupling, but for the values that name the coupling", "program": "dft", "known_error": "In our tests on crystals of molecules or rare-gas atoms, HSE06's gap was 2 to 4.6 eV narrower than our G₀W₀'s and 3.8 narrower than one measured band gap, though 0.3 above one edge of absorption."}, "notes": ["If this gap lies between the filled and the empty d levels of Pd, excitations within that shell can absorb light far below it.", "HSE06's band edges were sought on its k-mesh, at points where the ground state's bands lie at or near their edges, and where its own levels pointed to a narrower gap. So a place that symmetry doesn't fix is usually taken from those bands, and is only rough.", "Coordinates of k are in the reciprocal axes of the conventional cell."], "structure": {"cell": {"a": 7.435, "b": 8.897, "c": 10.456, "alpha": 81.99, "beta": 88.1, "gamma": 81.28}, "sites": [["N", "2i", 0.0403, 0.2329, 0.4091], ["N", "2i", 0.1182, 0.39, 0.6943], ["N", "2i", 0.1326, 0.3069, 0.4901], ["N", "2i", 0.2062, 0.8841, 0.6168], ["H", "2i", 0.0181, 0.962, 0.7566], ["H", "2i", 0.0388, 0.3909, 0.7754], ["H", "2i", 0.0729, 0.257, 0.3114], ["H", "2i", 0.1354, 0.1353, 0.9641], ["H", "2i", 0.1719, 0.7958, 0.8134], ["H", "2i", 0.2493, 0.9777, 0.7816], ["H", "2i", 0.2497, 0.5413, 0.7725], ["H", "2i", 0.3019, 0.0735, 0.0888], ["H", "2i", 0.2798, 0.4525, 0.3654], ["H", "2i", 0.2842, 0.5482, 0.6036], ["H", "2i", 0.3137, 0.9301, 0.5741], ["H", "2i", 0.3699, 0.1525, 0.9296], ["H", "2i", 0.3664, 0.2513, 0.3848], ["H", "2i", 0.3948, 0.3577, 0.5096], ["H", "2i", 0.4008, 0.3925, 0.7111], ["H", "2i", 0.4379, 0.4471, 0.1559], ["H", "2i", 0.4677, 0.2398, 0.1872], ["H", "2i", 0.4566, 0.6659, 0.9631], ["Pd", "2i", 0.1639, 0.7862, 0.3621], ["C", "2i", 0.055, 0.3184, 0.6063], ["C", "2i", 0.109, 0.8201, 0.5417], ["C", "2i", 0.1589, 0.9052, 0.75], ["C", "2i", 0.262, 0.1559, 0.0034], ["C", "2i", 0.2737, 0.4721, 0.6939], ["C", "2i", 0.3039, 0.3469, 0.4338], ["C", "2i", 0.4419, 0.3409, 0.1145], ["O", "2i", 0.0883, 0.3457, 0.1586], ["S", "2i", 0.2225, 0.3466, 0.0466], ["Br", "2i", 0.2086, 0.7355, 0.132], ["Br", "2i", 0.4317, 0.9295, 0.3376]], "relaxed_in": "r²SCAN+rVV10", "starting_structure": "a measured one from the Crystallography Open Database"}, "values": {"band_gap_eV": 4.16, "gap_type": "indirect, but nearly direct", "valence_top_at": "near k = (−0.3, 0.2, 0.5)", "conduction_bottom_at": "zone-boundary point k = (0.5, 0, 0)", "least_direct_gap_eV": 4.18, "least_direct_gap_at": "zone-boundary point k = (0.5, 0, 0)", "band_gap_with_spin_orbit_eV": 4.16}, "ground_state": {"method": "r²SCAN+rVV10", "program": "dft", "energy_above_hull_meV_per_atom": 240, "band_gap_eV": 3.17, "magnetic_order": "none"}, "notes_on_the_results": {"notes": ["Spin–orbit coupling doesn't change the gap in r²SCAN on this structure, and so is taken not to change HSE06's."]}, "run_times": {"this_property": ["HSE06 single point with band energies (68 atoms, 12 k-points, bands at 7 k-points): 92 s on 32 vCPUs (Intel Xeon).", "r²SCAN single point, 2 runs (68 atoms): 6 s (18 k-points) and 38 s (60 k-points) on 16 vCPUs.", "r²SCAN single point with band energies, 2 runs (68 atoms, 18 k-points): 15 s (bands at 45 k-points) and 19 s (bands at 65 k-points) on 16 vCPUs (AMD EPYC).", "r²SCAN+SOC single point with band energies (68 atoms, 18 k-points, with a search for the band edges over many further k-points): 34 s on 16 vCPUs (AMD EPYC).", "Together these used 79 vCPU-minutes.", "Of these, the runs added for a study of the band edges with spin–orbit coupling (methods run: r²SCAN, r²SCAN+SOC) used 30 vCPU-minutes.", "A calculation may also rest on runs that weren't added for it."]}}